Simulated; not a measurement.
{"formula": "CuAu2Zn8", "space_group": "C2/m", "property": "Mössbauer parameters", "of": {"nucleus": "197Au"}, "method": {"name": "r²SCAN", "program": "dft", "known_error": "Those of linear gold(I) were 11 to 38% too small, and those of square-planar gold(III) up to 1.9 mm/s off, most of all where the measured one is near zero."}, "notes": ["Spin–orbit coupling is left out, which can move the gradients at and beside Au. In our tests it moved some heavy elements' by next to nothing, and Bi's in Bi₂Se₃ by over half.", "The line was fitted to shifts from −1.47 to +2.45 mm/s, so one outside that range may be further off."], "caution": "The crystal's structure or ground state is in some doubt; see the notes after the results.", "structure": {"cell": {"a": 17.079, "b": 4.348, "c": 4.633, "beta": 104.86}, "sites": [["Cu", "2a", 0, 0, 0], ["Au", "4i", 0.3327, 0, 0.241], ["Zn", "4i", 0.0757, 0, 0.5385], ["Zn", "4i", 0.1572, 0, 0.095], ["Zn", "4i", 0.2513, 0, 0.6658], ["Zn", "4i", 0.4265, 0, 0.8313]], "relaxed_in": "r²SCAN", "starting_structure": "a calculated one from the Alexandria database"}, "values": {"sites": {"Au": {"isomer_shift_mm_per_s": null, "quadrupole_splitting_mm_per_s": 1.01, "Vzz_1e21_V_per_m2": 9.05, "asymmetry": 0.54, "Vzz_axis": "at 46° to its shortest bond (to Zn)"}}}, "ground_state": {"method": "r²SCAN", "program": "dft", "energy_above_hull_meV_per_atom": 51, "magnetic_order": "none"}, "notes_on_the_results": {"notes": ["The parameters are for atoms at rest. Velocities are for the γ ray of 77.3 keV. The splitting has the sign of eQVzz, for the ground level's tabulated quadrupole moment Q of +547 mb (Stone, IAEA, INDC(NDS)-0833, 2021).", "At Au the isomer shift comes out as +3.40 mm/s.", "At Au, a coarser mesh of k-points changes the quadrupole splitting by 0.06 mm/s.", "By Löwdin's projections in the DFT code, Au's d orbitals hold 9.77 electrons, and dxy + dx²−y² − (dxz + dyz)/2 − dz² is −0.02, with z along the axis of Vzz. These counts move charge from anions to cations, so they compare only between sites with like neighbours, and to about 0.03 electron. A positive imbalance makes Vzz more positive, but uneven p orbitals, which aren't counted, often outweigh it.", "The isomer shift is against a source in Pt, from the density at the nucleus by a straight line that is fitted to the measured shifts of 12 sites. It misses those by nearly a fifth of their range, so the shift isn't given as a value.", "The remaining notes are on the crystal's structure and ground state.", "The crystal's relaxation moved far from the starting structure."]}, "run_times": {"this_property": ["r²SCAN single point with electric field gradients (11 atoms, 1,125 k-points): 59 s on 4 vCPUs (Intel Xeon).", "r²SCAN single point with electric field gradients on a coarser k-mesh as a check (11 atoms, 576 k-points): 82 s on 4 vCPUs (Intel Xeon).", "r²SCAN single point (11 atoms, 576 k-points): 25 s on 16 vCPUs (AMD EPYC).", "Together these used 16 vCPU-minutes."]}}